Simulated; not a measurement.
{"formula": "Hg3Se2Br2", "space_group": "C2/m", "property": "relaxed structure and ground state", "method": {"name": "AM05", "program": "VASP 6.6.1", "in_general": "The crystal is relaxed with density functional theory in VASP, a plane-wave PAW code, using AM05, a GGA functional, with spin. DFT starts from a learned potential's guess (PET-MAD or PET-OMat) where that lies near the starting structure, and from the starting structure too where the guess goes far. A few collinear magnetic orders are tried wherever a moment survives, and the relaxation keeps the starting symmetry unless such an order lowers it. All this is at 0 K, for perfectly ordered crystals, without zero-point energy, spin–orbit coupling, a Hubbard U or long-range dispersion forces. VASP gives the energies, forces and stresses, and our own optimiser moves the atoms and the cell, with the stress corrected for the finite cutoff."}, "structure": {"cell": {"a": 18.682, "b": 9.515, "c": 9.651, "beta": 90.59}, "sites": [["Hg", "4e", 0.25, 0.25, 0], ["Hg", "4g", 0, 0.2106, 0], ["Hg", "4i", 0.2247, 0, 0.2951], ["Hg", "4i", 0.4683, 0, 0.7537], ["Hg", "8j", 0.1224, 0.2486, 0.6992], ["Se", "8j", 0.0108, 0.2379, 0.2588], ["Se", "8j", 0.2436, 0.2607, 0.2587], ["Br", "4i", 0.1239, 0, 0.5092], ["Br", "4i", 0.1246, 0, 0.9983], ["Br", "4i", 0.3746, 0, 0.4866], ["Br", "4i", 0.3749, 0, -0.005]], "relaxed_in": "AM05", "starting_structure": "a measured one from the Crystallography Open Database", "before_relaxation": {"space_group": "C2/m", "cell": {"a": 17.529, "b": 9.408, "c": 9.775, "beta": 90.49}, "sites": [["Hg", "4e", 0.25, 0.25, 0], ["Hg", "4g", 0, 0.2354, 0], ["Hg", "4i", 0.227, 0, 0.2855], ["Hg", "4i", 0.4751, 0, 0.7295], ["Hg", "8j", 0.124, 0.2236, 0.7012], ["Se", "8j", 0.0182, 0.2355, 0.2549], ["Se", "8j", 0.2347, 0.264, 0.254], ["Br", "4i", 0.1176, 0, 0.51], ["Br", "4i", 0.1259, 0, 0.9776], ["Br", "4i", 0.3757, 0, 0.4783], ["Br", "4i", 0.3769, 0, 0.025]]}}, "values": {"volume_Å3_per_atom": 30.63, "density_g_per_cm3": 7.12, "formation_energy_eV_per_atom": -0.371, "band_gap_eV": 1.57, "least_direct_gap_eV": 1.64, "magnetic_order": "none"}, "measured": ["Measured at an unlisted temperature: a = 17.529 Å, b = 9.408 Å, c = 9.775 Å and β = 90.49° (Journal of Alloys and Compounds 365, 121, 2004; COD 1532891). The relaxed volume is 6.4% larger. In the measured cell, the relaxed fractional coordinates put every atom within 0.30 Å of its measured place. One Hg atom's nearest Br in the measured crystal lies at 2.93 Å, and in the relaxed one those two lie 2.81 Å apart. Either the calculation or the measurement may be at fault, since published coordinates are often much less sure than the cell."], "notes_on_the_results": {"notes": ["Relaxed Hg₃Se₂Br₂: space group C2/m, 28 atoms in the primitive cell, 30.63 Å³ per atom, 7.12 g/cm³", "Neighbours: Hg1 has 2 Se at 2.50 Å (180° apart) and 4 Br (2 at 3.33 and 2 at 3.34 Å). Hg2, Hg4 and Hg5 have 2 Se at 2.52 to 2.53 Å (161 to 168° apart) and 2 Br at 2.92 to 3.10 Å [HgSe₂Br₂, with angles of 91 to 168°; more Br from 3.61 Å]. Hg3 has 2 Se at 2.53 Å (157° apart) and 3 Br (1 at 2.81, 1 at 3.34 and 1 at 3.40 Å) [1 more Br at 4.05 Å]. Se1 and Se2 have 3 Hg at 2.50 to 2.53 Å. Br1 has 3 Hg (1 at 2.81 and 2 at 2.99 Å). Br2 has 5 Hg (2 at 3.07, 2 at 3.34 and 1 at 3.40 Å). Br3 has 4 Hg (2 at 2.99, 1 at 3.10 and 1 at 3.34 Å). Br4 has 3 Hg (1 at 2.92 and 2 at 3.33 Å). The shortest Hg–Hg distance is 3.68 Å.", "Formation energy: −0.371 eV per atom, from solid Hg (space group R-3m), trigonal Se (space group P3_121) and solid Br₂ (space group Cmce).", "Magnetism: no moments survive from a start with parallel spins.", "Band gap (AM05): 1.57 eV, indirect, from the zone-boundary point k = (1, 0, 0) to Γ. The least direct gap is 1.64 eV, at Γ. Here k is in the reciprocal axes of the conventional cell."]}, "run_times": {"this_calculation": ["VASP, AM05 single point (28 atoms, 6 k-points, spin-polarised, light settings): 2.8 min on 32 vCPUs (Intel Xeon).", "The learned potential PET-OMat, finite-difference Hessian to precondition DFT's relaxation, 2 runs (28 atoms): 11 to 12 s each on 4 vCPUs (AMD EPYC).", "VASP, AM05 relaxation, 2 runs (28 atoms): 17 min (36 k-points, 3 steps) and 18 min (6 k-points, 10 steps) on 32 vCPUs (AMD EPYC).", "VASP, AM05 single point with band energies (28 atoms, 18 k-points, bands at 60 k-points): 15 min on 32 vCPUs (AMD EPYC).", "Together these used 29 vCPU-hours."]}}